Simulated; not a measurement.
{"step": "MoCp2Cl2* → Mo(cyclo[CCHCHCHCH])CpCl2* + H*", "covered_by": "CH3*, 10 in the cell, or 5.7 a nm²", "abbreviations": {"Cp": "cyclopentadienyl, C5H5"}, "face": "Mo(110)", "about": "Part of a network of reactions for the thermal atomic layer deposition of Mo on itself. The slab was cut from the crystal at rev-vdW-DF2's lattice (a = 3.149 Å), and is 6.7 Å thick, with its lowest 50% of atoms held. In rev-vdW-DF2's tests of this slab with Cl, CO and an adatom, a finer k-mesh than the energies' moved an energy of adsorption by up to 0.03 eV (1.5%), a wider cell (where the site was the same) by 0.02 eV (0.8%), and more held layers by 0.02 eV (0.9%), where the percentages are of those energies' mean size. ", "method": "Plane-wave PAW DFT in our DFT code. rev-vdW-DF2 made the structures and vibrations, from starts that learned potentials proposed, and r²SCAN+rVV10, optB88-vdW and RPBE are single points on those structures. optB88-vdW is close kin to rev-vdW-DF2, so their agreement shows little. RPBE has no dispersion, so it binds large fragments too weakly, to the slab and to each other. A star marks what is adsorbed. Energies are electronic, with no zero-point energy unless they say so. PET-MAD ran with D3 dispersion. The slab is Mo100, with its lowest 50 atoms held, in a cell of 1.75 nm² by 27.5 Å, with a dipole correction. Its k-mesh is 2×2 shifted for structures and 3×3 for energies, which are extrapolated from a Gaussian smearing of 0.2 eV. Each energy had a search for lower electronic states. rev-vdW-DF2's also tested for a magnet, and the other methods have spin only where it found one. In a bond or a structure the slab's atoms are marked (s) and the layer's (l), and z is from the slab's highest atom under the layer alone. Atoms count as bonded within 1.22 times the sum of their covalent radii plus 0.1 Å, and hollows of different stacking aren't told apart. Wavenumbers are with the slab held still, so by the reduced mass the stretch of a bond to one of its atoms is too low, by up to about half where that atom is much the lighter. The layer is held still too, so the stretch of a heavy atom's bond to one of its light atoms can be several times too low. The layer's copies are spectators, and whatever the equation names is added to them. Every structure has that same count, which stay whole on the slab but are arranged anew, and its energy is taken against the layer alone, as its own search arranged it, which needn't be the lowest way. What is added can squeeze the spectators into the rest of a small cell, which can cost more than on a wide face at this coverage. Only a metal atom that is added, bare or in a complex, may bond to spectators, and not if one of its ligands is their like. Any other bond to one counts as another species, and so as another step. Whether such a layer would form, or last at a process's temperature, isn't tested here. Each reactant and product is at its lowest found, in a cell of its own with the whole layer. But MoCp2Cl2* was sought by landing the free molecule, so a lower form may lie behind a barrier. A path may pass through such a form, and the values still count from the given one.", "the_layer_alone_in_rev-vdW-DF2": {"copies_by_their_bonds": {"C to 3 Mo; H to 1 Mo": 10}}, "search": "The learned potential PET-MAD began 18 scans and 40 guesses with the bonds half made, tried tops in 64 further arrangements of the spectators, and refined the lowest. DFT tried 3 of its lowest paths, and a lower one may exist. Moves between sites, of the spectators too, are taken to be faster than the step.", "known_errors": ["Against 15 barriers of small molecules on Ru, Rh, Ir and NiAl, derived from measurements (three are those of functionals that match molecular beams, one of them RPBE), the mean absolute error was 0.41 eV (46% of the mean size) in rev-vdW-DF2, 0.50 (55%) in r²SCAN+rVV10, 0.35 (39%) in optB88-vdW and 0.16 (18%) in RPBE. On average rev-vdW-DF2 put the 7 from the gas 0.56 eV (77%) too low, the 5 splittings on the surface 0.29 eV (31%) too low and the 3 recombinations 0.28 eV (22%) too high. In rev-vdW-DF2, 29 differences between them of over 0.2 eV (0.87 on average) were 58% off, and 86% had the right sign. So rev-vdW-DF2 missed our pass mark (0.2 eV and 25%, with differences under 50% off and 85% right in sign). RPBE met it. Trends between faces are barely tested. No measured case had a halogen, a precursor or a large ligand, or was on Mo or a silicide.", "In all 26 whole reactions that were checked against tabulated enthalpies (of metal halides, carbonyls and RuO₄), all four methods put the way from the gaseous precursor to the film too far uphill, by a mean 1.6 to 1.9 eV a molecule (47% to 57% of the mean size). Their spread doesn't show this error, and how it's shared among the steps is unknown.", "That check is of clean faces. Among spectators only two values were checked, water's binding among O on Ru and CO's barrier to burning among O on Rh (with 0.44 of a layer, against the measured 0.5), and the mean absolute error was 0.18 eV (20% of the mean size) in rev-vdW-DF2, 0.33 (37%) in r²SCAN+rVV10, 0.18 (21%) in optB88-vdW and 0.27 (30%) in RPBE. These are too few for a pass.", "A lower arrangement may exist. A fragment that is no step's reactant has seldom had such a start.", "Of 161 random states and tops on covered faces, a search twice as long from another seed found one lower by over 0.1 eV for 29 (18%), by 1.12 eV at most, and only a higher one for 25. It found one for 1 of the 2 that had none.", "In 14 random cases with no spin in the narrower cells, VASP's r²SCAN+rVV10 gave the saddles' heights over their two ends within 0.008 eV of this program's on average (1.0% of their mean size), and 0.04 eV at worst."], "outcome": "The top is a saddle that was converged on DFT's forces, with a negative curvature along its mode. DFT relaxations from its two sides gave the structures before and after it. Those could stop at 0.05 eV/Å, so either may be a shelf and no true minimum.", "top_above_the_reactants_eV": {"covered": {"rev-vdW-DF2": 0.24, "r²SCAN+rVV10": 0.29, "optB88-vdW": 0.28, "RPBE": 0.28, "range": "0.05 eV, 18% of their mean size (0.05 eV without RPBE)"}, "clean": {"rev-vdW-DF2": 0.02, "r²SCAN+rVV10": 0.02, "optB88-vdW": 0.03, "RPBE": 0.03}}, "top_above_the_free_molecule_eV": {"covered": {"rev-vdW-DF2": -0.84, "r²SCAN+rVV10": -1.15, "optB88-vdW": -0.91, "RPBE": 1.67, "range": "2.82 eV, 247% of their mean size (0.31 eV without RPBE)", "signs": "differ, but only by RPBE's"}, "clean": {"rev-vdW-DF2": -3.26, "r²SCAN+rVV10": -3.59, "optB88-vdW": -3.06, "RPBE": -0.89}}, "rise_of_the_top_from_the_clean_face_eV": {"rev-vdW-DF2": 2.42, "r²SCAN+rVV10": 2.43, "optB88-vdW": 2.15, "RPBE": 2.56, "range": "0.41 eV, 17% of their mean size (0.28 eV without RPBE)", "signs": "agree"}, "rates": {"about": "By transition-state theory, at kT/h over the highest in free energy of the top and the two sides, with no tunnelling, diffusion or count of equivalent paths. Where two fragments meet, a constant is per site, and is to be multiplied by both coverages. The adsorbate's atoms vibrate harmonically on a rigid slab, with imaginary modes and those under 50 cm⁻¹ raised to that, which understates the entropy of what is loosely bound. They leave out the layer's own vibrations and the entropy of its arrangements. The products apart have no energy here, so no rise to them is counted.", "°C": [200, 300, 400], "forward": {"rev-vdW-DF2_zero_point_change_to_the_top_eV": -0.14, "rev-vdW-DF2_prefactor_over_the_top_at_300_°C_per_s": "7.4e+12", "log10_rate_constant_per_s": {"rev-vdW-DF2": [11.7, 12.0, 12.2], "r²SCAN+rVV10": [11.2, 11.6, 11.9], "optB88-vdW": [11.3, 11.7, 11.9], "RPBE": [11.3, 11.6, 11.9], "range": [0.5, 0.4, 0.3], "range_without_RPBE": [0.5, 0.4, 0.3]}}, "from_the_gas": {"about": "Of an ideal gas that is trapped at every collision, and then either leaves or takes this step, on 15 sites a nm². It assumes a free way to where the path begins, which may be a ready hole in the layer, so the real chance may be orders of magnitude lower.", "collisions_per_site_and_s_at_10_Pa": [4700.0, 4300.0, 3900.0], "log10_chance_per_collision_if_the_way_in_is_free": {"rev-vdW-DF2": [0.0, 0.0, 0.0], "r²SCAN+rVV10": [0.0, 0.0, 0.0], "optB88-vdW": [0.0, 0.0, 0.0], "RPBE": [-20.4, -17.6, -15.6], "range": [20.4, 17.6, 15.6], "range_without_RPBE": [0.0, 0.0, 0.0]}}}, "in_rev-vdW-DF2": {"apart": {"MoCp2Cl2*": "C to 2 Mo (×4); C to 1 Mo; H to 1 Mo; Cl to 1 Mo"}, "along_the_path": {"before": {"eV_against_the_top_on_the_structures_mesh": -0.29, "parting_C8–H9_Å": 1.14, "bonded": "C to 2 Mo (×4); C to 1 Mo; H to 1 Mo; Cl to 1 Mo"}, "top": {"eV_against_the_top_on_the_structures_mesh": 0.0, "parting_C8–H9_Å": 1.58, "bonded": "C to 2 Mo (×4); C to 1 Mo; H to 1 Mo; Cl to 1 Mo"}, "after": {"eV_against_the_top_on_the_structures_mesh": -0.43, "parting_C8–H9_Å": 2.41, "bonded": "C to 2 Mo (×4); C to 1 Mo; H to 3 Mo; Cl to 1 Mo"}}, "at_the_top": {"bonds_to_the_slab_Å": {"C2–Mo(s)": [2.35, 2.46], "C4–Mo(s)": [2.3, 2.55], "C6–Mo(s)": [2.29, 2.44], "C8–Mo(s)": [2.22], "H9–Mo(s)": [1.83], "C10–Mo(s)": [2.35, 2.42], "Cl22–Mo(s)": [2.55]}, "own_bonds_Å": {"C2–C4": 1.5, "Mo1–C6": 2.46, "C4–C6": 1.48, "Mo1–C8": 2.06, "C6–C8": 1.5, "C2–C10": 1.49, "C8–C10": 1.5, "Mo1–C12": 2.27, "Mo1–C14": 2.28, "C12–C14": 1.43, "Mo1–C16": 2.32, "C14–C16": 1.44, "Mo1–C18": 2.33, "C16–C18": 1.42, "Mo1–C20": 2.31, "C12–C20": 1.43, "C18–C20": 1.42, "Mo1–Cl22": 2.46, "Mo1–Cl23": 2.38}, "bader_charge_e": -1.75, "bader_charges_e": {"Mo1": 1.41, "C2": -0.27, "C4": -0.26, "C6": -0.4, "C8": -0.38, "C10": -0.29, "C12": -0.12, "C14": -0.14, "C16": -0.12, "C18": -0.12, "C20": -0.13, "Cl22": -0.61, "Cl23": -0.61}, "work_function_eV": {"the_layer_alone": 3.5, "with_it": 3.81}, "moment_of_the_cell_μB": 0.97, "wavenumbers_cm-1": "984i 38 46 58 62 90 103 114 144 147 170 181 229 246 273 296 308 319 351 362 410 456 488 550 569 576 578 654 702 726 768 785 797 801 811 819 832 859 863 881 896 901 949 986 1001 1010 1046 1052 1067 1106 1160 1184 1235 1243 1250 1339 1353 1404 1411 1544 2896 3016 3029 3041 3127 3134 3143 3149 3159", "to_the_nearest_spectators_Å": ["H5–H(l) 1.78", "H17–H(l) 2.06", "H3–H(l) 2.23"], "structure_Å": "Mo1 0.00 0.00 3.96; C2 3.13 1.10 1.94; H3 3.96 1.37 2.60; C4 1.94 2.03 1.92; H5 1.94 2.88 2.61; C6 0.74 1.16 1.92; H7 -0.26 1.57 2.18; C8 1.13 -0.25 2.26; H9 0.37 -1.31 1.37; C10 2.61 -0.29 1.98; H11 3.19 -1.07 2.50; C12 0.78 -0.40 6.06; H13 1.03 0.45 6.69; C14 1.66 -1.04 5.13; H15 2.71 -0.82 4.98; C16 0.90 -2.07 4.48; H17 1.26 -2.75 3.71; C18 -0.43 -2.04 4.98; H19 -1.25 -2.67 4.65; C20 -0.51 -1.02 5.97; H21 -1.41 -0.73 6.51; Cl22 -1.96 -0.33 2.50; Cl23 -0.71 2.16 4.68; Mo(s) 3.90 -0.22 0.02; Mo(s) 3.01 2.26 -0.11; Mo(s) 0.31 2.30 -0.02; Mo(s) 1.16 -0.33 0.04; Mo(s) -1.64 -0.25 -0.04; H(l) 3.30 4.02 2.49; H(l) 2.56 -3.04 2.14; H(l) 5.90 2.33 2.02"}}, "notes": ["In RPBE the reactant lies above the free molecule at this structure, so barriers and rates from that state mean little there."], "doubts": ["The barrier to getting through the layer from the gas has no estimate here, and may be what limits this step.", "Some of these results are doubtful; see the notes after them."], "notes_on_the_results": {"doubts": ["In rev-vdW-DF2 1 of 6 starts of MoCp2Cl2* didn't stay as they were. The lowest of those became MoH(cyclo[CCHCHCHCH])CpCl* + Cl*, 1.42 eV below the given state, which may be short-lived.", "In rev-vdW-DF2 1 of 5 starts of MoCp2Cl2* on the clean face didn't stay as they were. The lowest of those became Mo(cyclo[CCHCHCHCH])CpCl* + Cl* + H*, 3.15 eV below the given state, which may be short-lived.", "On PET-MAD 28 of 64 starts of MoCp2Cl2* on the clean face broke up, so it may split as it lands. Its state is only the lowest that stayed whole."]}, "run_times": ["a search for a fragment's layers with the learned potential PET-MAD (188 atoms): 8,677 s on 16 vCPUs (Intel Xeon).", "anneals by molecular dynamics, and relaxations with a learned potential, and not DFT (140 atoms): 128 s on one shared H100.", "relaxations with a learned potential, and not DFT (140 atoms): 3 s on one shared H100.", "rev-vdW-DF2 relaxation of a slab in our DFT code, 4 runs (140 atoms): 132 to 286 s each on 16 vCPUs (AMD EPYC, Intel Xeon).", "rev-vdW-DF2 single point on a slab in our DFT code, with a search for lower electronic states, 2 runs (140 atoms): 137 to 637 s each on 16 vCPUs (Intel Xeon).", "a search for a fragment's poses with the learned potential PET-MAD (123 atoms): 696 s on 16 vCPUs (AMD EPYC).", "a search for a step's saddles with the learned potential PET-MAD, 2 runs (123 to 163 atoms): 1,230 to 2,118 s each on 16 vCPUs (AMD EPYC, Intel Xeon).", "a search for a fragment's poses among spectators with the learned potential PET-MAD (163 atoms): 909 s on 16 vCPUs (AMD EPYC).", "rev-vdW-DF2 search for a saddle and its ends in our DFT code, with the learned potential PET-MAD choosing the steps (163 atoms): 5,308 s on 16 vCPUs (AMD EPYC).", "a run of our DFT code that needed more memory (140 atoms): 289 s on 16 vCPUs (AMD EPYC).", "rev-vdW-DF2 single point on a slab in our DFT code, with a search for lower electronic states, 2 runs (140 to 163 atoms): 316 to 805 s each on 32 vCPUs (AMD EPYC, Intel Xeon).", "r²SCAN+rVV10 single point on a slab in our DFT code, with a search for lower electronic states (140 atoms): 387 s on 16 vCPUs (AMD EPYC).", "optB88-vdW single point on a slab in our DFT code, with a search for lower electronic states (140 atoms): 258 s on 16 vCPUs (Intel Xeon).", "RPBE single point on a slab in our DFT code, with a search for lower electronic states (140 atoms): 102 s on 16 vCPUs (AMD EPYC).", "r²SCAN+rVV10 single point on a slab in our DFT code, with a search for lower electronic states (163 atoms): 1,374 s on 32 vCPUs (Intel Xeon).", "optB88-vdW single point on a slab in our DFT code, with a search for lower electronic states (163 atoms): 770 s on 32 vCPUs (Intel Xeon).", "RPBE single point on a slab in our DFT code, with a search for lower electronic states (163 atoms): 209 s on 32 vCPUs (AMD EPYC).", "rev-vdW-DF2 force constants of an adsorbate by finite differences in our DFT code, 4 runs (163 atoms): 2,151 to 4,534 s each on 16 vCPUs (AMD EPYC, Intel Xeon)."]}